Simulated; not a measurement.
{"formula": "CrCoAl5", "space_group": "P4/mmm", "property": "electric field gradients and quadrupole couplings", "method": {"name": "r²SCAN", "program": "dft", "known_error": "In our tests on 74 crystals, none a known magnet or with a U, 83 quadrupole couplings lay typically 10% from the measured ones, but small ones can be far off, and in four salts with nearly degenerate d orbitals Fe's Mössbauer splittings were mostly 1.6 to 3 times too large."}, "notes": ["The gradients are for atoms at rest. Vzz is the tensor's principal value of largest size. A coupling is the size of eQVzz/h, for the isotope's tabulated quadrupole moment Q (Stone, IAEA, INDC(NDS)-0833, 2021). A site's number counts its element's sites in the structure's order.", "The gradients are those of the magnetic state, whose order, uneven filling of the orbitals or slight distortion can give a site a gradient or an asymmetry that the structure's symmetry forbids. Where it makes a site's atoms differ, the largest is given. An NQR line leaves out the hyperfine field of that order, which would split it.", "The remaining notes are on the crystal's structure and ground state.", "r²SCAN puts the magnetic metals Cr, Fe and Co too low in energy beside many of their compounds, so one that has been made can seem unstable, most of all where that element is among its competing phases.", "r²SCAN can give a metal moments that are too large, or that the real one lacks, and can choose the wrong order."], "caution": "Some of these results are doubtful; see the notes after them.", "values": {"sites": {"Cr": {"Vzz_1e21_V_per_m2": null}, "Co": {"Vzz_1e21_V_per_m2": 2.58, "asymmetry": 0.0, "isotope": "59Co", "quadrupole_coupling_size_MHz": 26.2, "highest_NQR_line_MHz": 5.61}, "Al1": {"Vzz_1e21_V_per_m2": -0.37, "asymmetry": 0.0, "Vzz_axis": "along c", "isotope": "27Al", "quadrupole_coupling_size_MHz": 1.32, "highest_NQR_line_MHz": 0.397}, "Al2": {"Vzz_1e21_V_per_m2": 3.2, "asymmetry": 0.7, "Vzz_axis": "at right angles to c", "isotope": "27Al", "quadrupole_coupling_size_MHz": 11.4, "highest_NQR_line_MHz": 3.16}}}, "structure": {"cell": {"a": 4.046, "c": 6.332}, "sites": [["Cr", "1a", 0, 0, 0], ["Co", "1b", 0, 0, 0.5], ["Al", "1c", 0.5, 0.5, 0], ["Al", "4i", 0, 0.5, 0.2946]], "relaxed_in": "r²SCAN", "starting_structure": "a calculated one from the Alexandria database"}, "ground_state": {"method": "r²SCAN", "program": "dft", "energy_above_hull_meV_per_atom": 53, "magnetic_order": "ferromagnetic"}, "notes_on_the_results": {"notes": ["In 10²¹ V/m², Vzz comes out as −0.09 (asymmetry 0.00) at Cr. That isn't given as a value, since it changes much with the k-points.", "By Löwdin's projections, Al1's p orbital along the axis of Vzz holds 0.80 electrons, and the two across it 0.79 each on average; Al2's p orbital along the axis of Vzz holds 0.61 electrons, and the two across it 0.80 each on average. These counts move charge from anions to cations, so they compare only between sites with like neighbours, and to about 0.03 electron. In our tests an imbalance of under 0.2 electron followed the gradient poorly.", "At Co, a coarser mesh of k-points may change the gradient by up to a quarter, or by 0.04 × 10²¹ V/m² where it is small."]}, "run_times": {"this_property": ["r²SCAN single point with electric field gradients, 2 runs (7 atoms, spin-polarised): 11 s (1,694 k-points) and 39 s (3,528 k-points) on 16 vCPUs (Intel Xeon).", "r²SCAN single point (7 atoms, 864 k-points, spin-polarised): 52 s on 4 vCPUs (Intel Xeon).", "Together these used 17 vCPU-minutes."]}}